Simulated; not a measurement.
{"formula": "Gd2O2(CN2)", "space_group": "P-3m1", "property": "refractive index and optical absorption", "method": {"name": "r²SCAN by independent particles, moved to HSE06's gap, without excitons, local fields, phonons or spin–orbit coupling", "program": "dft", "known_error": "We have no test on magnets, and in our tests on 54 other crystals with direct gaps over 1.2 eV, it missed the refractive index measured below the gap by 3% on average."}, "notes": ["The remaining notes are on the crystal's structure and ground state.", "The gap in r²SCAN is typically 20 to 30% too narrow, by our tests.", "r²SCAN can choose the wrong magnetic order, or give one to a crystal that really has none."], "caution": "Some of these results are doubtful; see the notes after them.", "values": {"refractive_index_at_long_wavelengths": 1.99, "electronic_permittivity": 3.98, "refractive_index_at_589_nm": 2.04, "refractive_index_at_589_nm_by_polarisation": {"across c": 1.92, "along c": 2.25}, "birefringence_at_long_wavelengths": 0.309, "birefringence_at_589_nm": 0.339, "abbe_number": 35, "onset_of_direct_absorption_at_1_per_μm_eV": 5.13, "onset_above_band_gap_eV": 0.02, "onset_of_direct_absorption_at_10_per_μm_eV": 5.47, "direct_absorption_at_589_nm_per_μm": 0, "efficiency_of_an_ideal_solar_cell_0.5_μm_thick_by_direct_absorption_percent": 0.0}, "structure": {"cell": {"a": 3.778, "c": 8.227}, "sites": [["Gd", "2d", "1/3", "2/3", 0.3211], ["C", "1a", 0, 0, 0], ["O", "2d", "1/3", "2/3", 0.6028], ["N", "2c", 0, 0, 0.1492]], "relaxed_in": "r²SCAN", "starting_structure": "a calculated one from the Materials Project"}, "ground_state": {"method": "r²SCAN", "program": "dft", "energy_above_hull_meV_per_atom": 0, "magnetic_order": "antiferromagnetic"}, "notes_on_the_results": {"notes": ["Every transition is moved up by 0.93 eV, which makes the least direct gap 5.11 eV, as in HSE06. That is also its band gap.", "The transition across r²SCAN's least direct gap is forbidden or nearly so: its Kane energy 2|p|²/m is under 0.01 eV. The first transition at that point whose mean Kane energy is 1 eV or more lies 2.38 eV higher.", "Some polarisation reaches 1 per μm at 5.11 eV, and at 5.24 eV all of them do, a spread of 0.12 eV. By axis, it is first reached at 5.21 eV across c and 5.11 eV along c.", "Up to 12 eV, the mean ε₂, smoothed by 0.1 eV, has peaks of 2.5 at 5.8 eV, 6.5 at 8.1 eV and 4.6 at 10.3 eV.", "In a magnet one shift for all transitions is crude, and those within an ion's own shell, which colour many such crystals, are missing. Local fields, which are strong in a molecule or a molecular ion, would lower the index most along its bonds, and can halve the birefringence, though they hardly changed a carbonate's. r²SCAN misplaces the f levels of Gd, so the transitions from or to them are unreliable.", "The order of its spins splits polarisations that the given structure makes alike, so the spread of the onsets is unsure, and the birefringence may owe something to that order.", "The onsets share the error of HSE06's gap. In our tests on crystals other than halides to which it gave 4 to 6 eV, HSE06 missed 14 measured band gaps by 0.4 eV on average, nearly always too narrow, and 28 edges of absorption by as much, either way."]}, "run_times": {"this_property": ["HSE06 single point with band energies (14 atoms, 36 k-points, bands at 5 k-points, spin-polarised): 29 s on 16 vCPUs (AMD EPYC).", "r²SCAN single point with independent-particle optics (14 atoms, 288 k-points, 154 bands, k·p interpolation between the k-points, spin-polarised): 38 s on 16 vCPUs (AMD EPYC).", "r²SCAN single point with independent-particle optics (14 atoms, 288 k-points, 1 k-point for the optics, 73 empty bands, spin-polarised): 19 s on 16 vCPUs (AMD EPYC).", "Together these used 23 vCPU-minutes."]}}